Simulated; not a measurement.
{"formula": "TiFeCoGa", "space_group": "F-43m", "property": "Bader charges", "method": {"name": "r²SCAN, with Bader's analysis of the density", "program": "our DFT code", "known_error": "In our tests on over 100 crystals, our DFT code's and VASP's mean charges of an element differed by 0.01 e in the median, and by about 0.3 e at most, in perchlorates, where our DFT code's match a calculation with all the electrons."}, "notes": ["A Bader charge is not an oxidation state: in a salt it's usually smaller, and in an alloy it also counts how the atoms share the space.", "Our own script averages the atoms' charges, and gives any maximum of the density on a bond between two like atoms of a non-metal or metalloid to those atoms.", "The remaining notes are on the crystal's structure and ground state.", "r²SCAN puts the magnetic metals Cr, Fe and Co too low in energy beside many of their compounds, so one that has been made can seem unstable, most of all where that element is among its competing phases.", "In an intermetallic compound, boride, carbide or silicide of a transition metal, the gap in r²SCAN can be too wide as well as too narrow."], "values": {"mean_charges_e": {"Ti": 1.36, "Fe": -0.56, "Co": -0.78, "Ga": -0.01}, "mean_basin_volumes_Å3": {"Ti": 8.9, "Fe": 13.0, "Co": 13.4, "Ga": 12.4}}, "structure": {"cell": {"a": 5.758}, "sites": [["Ti", "4a", 0, 0, 0], ["Fe", "4c", 0.25, 0.25, 0.25], ["Co", "4d", 0.75, 0.75, 0.75], ["Ga", "4b", 0.5, 0.5, 0.5]], "relaxed_in": "r²SCAN", "starting_structure": "a calculated one from the Materials Project"}, "ground_state": {"method": "r²SCAN", "program": "our DFT code", "energy_above_hull_meV_per_atom": 43, "magnetic_order": "none"}, "run_times": {"this_property": ["Our DFT code, r²SCAN single point with Bader charges (4 atoms, 16×16×16 k-mesh): 17 s on 4 vCPUs (AMD EPYC)."]}}